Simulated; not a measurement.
{"formula": "LaMoBO6", "space_group": "P2_1/c", "property": "band gap under pressure", "method": {"name": "r²SCAN, from cells of slightly less and more volume with the shape and atoms relaxed, at 0 K", "program": "dft", "known_error": "In our tests of r²SCAN on nine mostly stiff crystals without moments, the gap's dE/d ln V was on average 1.0 eV from the measured one and its dE/dP 7 meV per GPa, though a soft crystal's error per GPa can be many times that."}, "notes": ["The remaining notes are on the crystal's structure and ground state.", "In a wide-gap oxide of Ti, V, Nb, Ta, Mo or W, the gap in r²SCAN is typically 0 to 15% below the measured edge of absorption, by our tests."], "structure": {"cell": {"a": 10.304, "b": 4.169, "c": 23.809, "beta": 115.16}, "sites": [["La", "4e", 0.1687, 0.2155, 0.4848], ["La", "4e", 0.3321, 0.7469, 0.7648], ["Mo", "4e", 0.0346, 0.6961, 0.8397], ["Mo", "4e", 0.4663, 0.1713, 0.9097], ["B", "4e", 0.1928, 0.6651, 0.5954], ["B", "4e", 0.3054, 0.1656, 0.6539], ["O", "4e", 0.0333, 0.2217, 0.347], ["O", "4e", 0.0889, 0.7307, 0.0428], ["O", "4e", 0.1025, 0.7165, 0.4224], ["O", "4e", 0.1492, 0.215, 0.2082], ["O", "4e", 0.1506, 0.7191, 0.305], ["O", "4e", 0.2296, 0.1591, 0.1003], ["O", "4e", 0.2683, 0.6588, 0.149], ["O", "4e", 0.3498, 0.741, 0.0418], ["O", "4e", 0.3508, 0.2457, 0.4446], ["O", "4e", 0.3989, 0.2411, 0.3272], ["O", "4e", 0.4094, 0.2344, 0.207], ["O", "4e", 0.4684, 0.747, 0.4026]], "relaxed_in": "r²SCAN", "starting_structure": "a measured one from the Crystallography Open Database"}, "values": {"gap_slope_with_pressure_meV_per_GPa": -21.4, "gap_slope_with_log_volume_eV": 2.17, "least_direct_gap_slope_with_log_volume_eV": 1.95, "hydrostatic_bulk_modulus_GPa": 101}, "ground_state": {"method": "r²SCAN", "program": "dft", "energy_above_hull_meV_per_atom": 1, "band_gap_eV": 4.04, "magnetic_order": "none"}, "notes_on_the_results": {"notes": ["With 2% less and more volume (steps of 0.02 in ln V), and the shape and atoms relaxed, the pressure changes by +2.20 and −1.86 GPa, which is a bulk modulus of 101 GPa. Each 1% of volume changes a by 0.38%, b by 0.41% and c by 0.19%, and the angles too.", "The r²SCAN gap changes by −44 meV when squeezed and by +43 meV when stretched, so dE/d ln V is 2.17 eV and dE/dP is −21.4 meV per GPa.", "The least direct gap changes by −39 meV when squeezed and by +39 meV when stretched, so its dE/d ln V is 1.95 eV and its dE/dP is −19.2 meV per GPa."]}, "run_times": {"this_property": ["r²SCAN relaxation in a fixed cell, 7 runs (72 atoms, 42 k-points): from 49 s (4 steps) to 1.9 min (7 steps) on 16 vCPUs (AMD EPYC), summing to 10 min.", "r²SCAN single point with band energies, 3 runs (72 atoms, 12 k-points, bands at 28 k-points): 29 to 36 s each on 16 vCPUs (AMD EPYC), summing to 95 s.", "Together these used 3.1 vCPU-hours."]}}